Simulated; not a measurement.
{"formula": "BiGaSe3", "space_group": "P2_1/m", "property": "orbital make-up of the electronic states", "method": {"name": "r²SCAN+rVV10, with Löwdin's projections of the states", "program": "our DFT code", "known_error": "In our tests on 61 crystals, our DFT code and VASP agreed within 0.05 eV on a centre and 1 point on a share nine times in ten, but another choice of orbitals often changes a share by 10 to 60% of itself, and typically moves a centre by 0.1 eV, or by 0.3 for an early metal's d and 0.7 for a metal's p."}, "notes": ["Our DFT code projects the states on free atoms' orbitals, made orthogonal by Löwdin's method, and our own script averages over energy, so counts and shares are approximate.", "A shell's centre is the mean energy of the middle 80% of its filled states, over all its element's atoms, and its marks are the means around their 10% and 90% points. Its count includes its share of the bonds, so a formally empty shell has one too.", "Energies are from the valence-band top, and states are counted down to −17 eV. A shell may have gaps between its marks, so its centre is a mean and needn't be a level. Weight in a distant band can pull a mark far out, and the centre too.", "The shares of the highest filled and the lowest empty state are means over any states that are degenerate with them. Those within 0.3 eV can differ, since a flatter band nearby can outweigh that state.", "The rest of the states lies in shells that aren't named, such as most elements' outer s, or in no orbital, as between the atoms.", "These states are calculated without spin–orbit coupling, which would split Bi 6p and Se 4p, and could mix or swap the make-up of the band edges.", "The remaining notes are on the crystal's structure and ground state.", "The ground state's two gaps alone don't show whether spin–orbit coupling has inverted the bands.", "Without spin–orbit coupling, the gap in r²SCAN+rVV10 of a compound of Pb, Bi or Po can be far wider than the real one, as it is in PbTe and Bi₂Te₃.", "With spin–orbit coupling a gap in r²SCAN+rVV10 is usually too narrow, unless the bands are inverted, so it needn't be nearer the real one than the gap without."], "caution": "The crystal's structure or ground state is in some doubt; see the notes after the results.", "values": {"filled_shells": {"Bi 6s": {"electrons_per_atom": 2.0, "centre_eV": -10.27, "lower_mark_eV": -13.6, "upper_mark_eV": -3.7}, "Bi 6p": {"electrons_per_atom": 2.3, "centre_eV": null, "lower_mark_eV": null, "upper_mark_eV": -1.8}, "Ga 4s": {"electrons_per_atom": 1.0, "centre_eV": -7.32, "lower_mark_eV": -13.8, "upper_mark_eV": -4.7}, "Ga 4p": {"electrons_per_atom": 1.7, "centre_eV": null, "lower_mark_eV": null, "upper_mark_eV": -2.0}, "Se 4p": {"electrons_per_atom": 4.5, "centre_eV": -2.4, "lower_mark_eV": -5.3, "upper_mark_eV": -0.7}}, "shares_within_0.3_eV_of_the_valence_band_top_percent": {"Se 4p": 89, "Bi 6s": 7, "Bi 6p": 1, "Ga 4p": 1, "the rest": 1}, "shares_within_0.3_eV_of_the_conduction_band_bottom_percent": {"Bi 6p": 62, "Se 4p": 15, "Ga 4s": 5, "Ga 4p": 4, "the rest": 14}, "shares_of_the_highest_filled_state_percent": {"Se 4p": 83, "Bi 6s": 13, "Bi 6p": 1, "Ga 4p": 1, "the rest": 2}, "shares_of_the_lowest_empty_state_percent": {"Bi 6p": 59, "Se 4p": 12, "Ga 4p": 7, "Ga 4s": 7, "the rest": 15}}, "structure": {"cell": {"a": 7.664, "b": 3.89, "c": 10.045, "beta": 89.85}, "sites": [["Bi", "2e", 0.2114, 0.25, 0.0657], ["Ga", "2e", 0.4475, 0.25, 0.6215], ["Se", "2e", 0.01, 0.25, 0.8204], ["Se", "2e", 0.5048, 0.25, 0.8479], ["Se", "2e", 0.7086, 0.25, 0.4728]], "relaxed_in": "r²SCAN+rVV10", "starting_structure": "a calculated one from the Alexandria database"}, "ground_state": {"method": "r²SCAN+rVV10", "program": "our DFT code", "energy_above_hull_meV_per_atom": 102, "magnetic_order": "none"}, "notes_on_the_results": {"notes": ["Part of Bi 6p lies far down, among the s bands, which pull its lower mark down to −10.6 eV, and can pull its centre too, which comes out at −3.81 eV, so neither is given as a value.", "Part of Ga 4p lies far down, among the s bands, which pull its lower mark down to −13.4 eV, and can pull its centre too, which comes out at −6.01 eV, so neither is given as a value.", "The remaining notes are on the crystal's structure and ground state.", "Another structure of this formula, one from Alexandria in space group Ama2, lies 67 meV per atom below the crystal."]}, "run_times": {"this_property": ["Our DFT code, r²SCAN+rVV10 single point with density of states (10 atoms, 96 k-points, 672-point k-mesh for the density of states): 32 s on 16 vCPUs (AMD EPYC)."]}}